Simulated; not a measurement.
{"formula": "ScFe2Al10", "space_group": "Cmcm", "property": "Mössbauer parameters", "of": {"nucleus": "57Fe"}, "method": {"name": "r²SCAN", "program": "dft", "known_error": "In our tests its isomer shifts missed 37 measured ones by 0.07 mm/s on average, and its splittings were typically a quarter off, but far more in FeSi, FeP and FeSe and where d orbitals are nearly degenerate."}, "notes": ["The parameters are for atoms at rest. Velocities are for the γ ray of 14.41 keV. The splitting has the sign of eQVzz, for the excited level's tabulated quadrupole moment Q of +160 mb (Stone, IAEA, INDC(NDS)-0833, 2021).", "The isomer shift is against α-iron, at room temperature, from the density at the nucleus by a straight line that is fitted to the measured shifts of 37 sites.", "The remaining notes are on the crystal's structure and ground state.", "r²SCAN puts the magnetic metals Cr, Fe and Co too low in energy beside many of their compounds, so one that has been made can seem unstable, most of all where that element is among its competing phases."], "values": {"sites": {"Fe": {"isomer_shift_mm_per_s": 0.22, "quadrupole_splitting_mm_per_s": -0.14, "Vzz_1e21_V_per_m2": -0.83, "asymmetry": 0.57, "Vzz_axis": "at 28° to its shortest bond (to Al)"}}}, "structure": {"cell": {"a": 8.812, "b": 10.002, "c": 8.792}, "sites": [["Sc", "4c", 0, 0.1306, 0.25], ["Fe", "8d", 0.25, 0.25, 0], ["Al", "8e", 0.2272, 0, 0], ["Al", "8f", 0, 0.1538, 0.5957], ["Al", "8f", 0, 0.3729, 0.0483], ["Al", "8g", 0.1524, 0.6294, 0.25], ["Al", "8g", 0.2236, 0.3585, 0.25]], "relaxed_in": "r²SCAN", "starting_structure": "a calculated one from the Alexandria database"}, "ground_state": {"method": "r²SCAN", "program": "dft", "energy_above_hull_meV_per_atom": 20, "magnetic_order": "none"}, "notes_on_the_results": {"notes": ["At Fe, a coarser mesh of k-points changes the quadrupole splitting by 0.01 mm/s.", "By Löwdin's projections, Fe's d orbitals hold 7.21 electrons, and dxy + dx²−y² − (dxz + dyz)/2 − dz² is +0.01, with z along the axis of Vzz. These counts move charge from anions to cations, so they compare only between sites with like neighbours, and to about 0.03 electron. A positive imbalance makes Vzz more positive, but uneven p orbitals, which aren't counted, often outweigh it."]}, "run_times": {"this_property": ["r²SCAN single point with electric field gradients, 2 runs (26 atoms): 12 s (128 k-points) and 18 s (300 k-points) on 16 vCPUs (AMD EPYC).", "r²SCAN single point (26 atoms, 256 k-points): 20 s on 16 vCPUs (AMD EPYC).", "Together these used 13 vCPU-minutes."]}}